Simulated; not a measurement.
{"formula": "Ca3BN3", "space_group": "P4/mmm", "property": "point defect", "of": {"defect": "O on N's site", "site": ["N", "1c", 0.5, 0.5, 0]}, "method": {"name": "HSE06 supercell at one k-point, with the atoms held where r²SCAN left them after a search in PBEsol, and corrected for its size", "program": "VASP 6.6.1, with our DFT code for the band gap and the permittivities, and pydefect 0.10.1 for the correction", "known_error": "Twenty donors' levels were 0.13 eV from measured ones on average, but the eight deeper than 0.1 eV were 0.3 off and the worst 1.2."}, "notes": ["Charges from +1 to −1 were calculated, in a supercell of 56 atoms whose images lie 10.0 Å apart. There, at one mean-value k-point, away from Γ, VASP relaxed twelve defect structures with PBEsol, and then, with r²SCAN, the best at each charge that the defect held. A relaxation stops, often at its first step in the second functional, once it is predicted to gain under 4 meV more in the first or 8 meV in the second, and that gain is counted. One that runs out of steps may have up to 50 meV left. The size correction (after Kumagai and Oba) uses a static permittivity of 14.7 to 16.2 by axis. Of two sites it is on the one that is lowest at a charge of +1, by 2.42 eV in PBEsol. Its other charges were started only there, and on another site its levels may differ.", "Only the nearest neighbours are listed, so longer bonds may be left out.", "A shallow level's depth isn't the hybrid's own, since the model takes its mass and permittivity from the study in r²SCAN."], "caution": "Some of these results are doubtful; see the notes after them.", "structure": {"cell": {"a": 3.548, "c": 8.108}, "sites": [["Ca", "1a", 0, 0, 0], ["Ca", "2h", 0.5, 0.5, 0.2771], ["B", "1b", 0, 0, 0.5], ["N", "1c", 0.5, 0.5, 0], ["N", "2g", 0, 0, 0.334]], "relaxed_in": "r²SCAN", "starting_structure": "a measured one from the Crystallography Open Database"}, "values": {"host_band_gap_eV": 1.33, "stable_charges": [1, 0], "transition_levels": [{"charges": "+1/0", "above_valence_band_eV": 1.3, "below_conduction_band_eV": 0.02, "kind": "shallow donor"}]}, "ground_state": {"method": "r²SCAN", "program": "our DFT code", "energy_above_hull_meV_per_atom": 0, "magnetic_order": "none"}, "notes_on_the_results": {"notes": ["VASP then ran HSE06 on three of the defect's structures and on the perfect cell, with the atoms held. Those are the states that were stable in r²SCAN or might become so, and the hybrid hasn't tested any other charge. The valence-band top is the perfect cell's highest level, moved by r²SCAN's step from its k-point to the true top, and the gap of 1.3 eV is HSE06's by our DFT code.", "As the Fermi level rises through the gap, the defect's charge goes from +1 to 0. (+1/0) is shallow: no deeper state of its electron was found, and a hydrogen-like model with a calculated band mass of 0.4 free-electron masses binds it by roughly 0.022 eV. No negative state was found to be stable in the gap (though the crossing (+1/−1) lies only 0.27 eV inside the conduction band).", "Counting from the valence-band top, the study from r²SCAN's energies, in the same gap, has (+1/0) shallow, about 0.022 eV from the conduction-band bottom by a hydrogen-like model.", "At a charge of +1, it has 6 Ca at 2.23 to 2.56 Å, where N had 6 Ca at 2.25 to 2.51 Å.", "In HSE06 some of the charge is in a band at a charge of 0, so that state is left out.", "At a charge of −1 the extra electrons spread widely from each of the search's usual starting structures that settled in PBEsol, whose conduction band lies too low. So four distorted starting structures were relaxed again at a k-point where that band lies 0.30 eV higher. The lowest structure that kept those electrons localised was relaxed in r²SCAN at the usual k-point, and kept them there too.", "These further numbers aren't settled. A state at a charge of 0 isn't counted, since some of the charge is in a band. If it is counted, then by HSE06's own states, at +1, 0 and −1, (+1/0) lies 0.26 eV inside the conduction band. The energy of so spread an electron depends on the cell. At its one k-point, the perfect crystal's lowest empty level lies 0.63 eV above the conduction-band bottom, and the electron gains up to 0.16 eV by exchange with itself.", "The remaining notes are on the crystal's structure and ground state.", "At its size, the gap in r²SCAN is typically 20 to 40% too narrow, by our tests, and can be under half the real one."]}, "run_times": {"this_property": ["Our DFT code, r²SCAN single point (7 atoms, 100 k-points): 6 s on 4 vCPUs (AMD EPYC).", "Our DFT code, HSE06 single point (7 atoms, 144 k-points): 15 s on 16 vCPUs (AMD EPYC).", "Our DFT code, r²SCAN single point with band energies (7 atoms, 216 k-points, bands at 4 k-points): 6 s on 4 vCPUs (AMD EPYC).", "Our DFT code, r²SCAN DFPT Γ-point phonons, permittivity and Born charges with their ground state (7 atoms, 216 k-points, further k-points of its own for the field's response): 26 s on 16 vCPUs (AMD EPYC).", "pydefect, finite-size charge corrections, 14 runs: 2 to 3 s each on 4 vCPUs (AMD EPYC), summing to 36 s.", "Its runs, timed or not, include those on the perfect crystal, and the semilocal search for the defect's structures."]}}